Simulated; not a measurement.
{"series": "Capture at the (0/-1) level of v_O in wurtzite ZnO, alone and with a neighbouring defect", "what_changes": "the neighbour", "about": "These values are gathered from the members' own records, and the series may have further members that aren't given here. A pair of members is compared in the methods that have both. The methods disagree on it if two put it in opposite orders, each by more than any stated margin, and it's otherwise too close to tell if one is within that margin. Signs are counted likewise. A percentage is null where the mean size is within the margin. Agreement between methods doesn't show that they're right.", "quantities": [{"quantity": "the level above the valence band, in eV", "methods_and_checks": ["DFT, in supercells of 120 to 224 sites, with the screened hybrid HSE06, r²SCAN with 1/ε∞ of exact exchange (DD-r²SCAN), the middle-range hybrid HISS and plain r²SCAN. Each has its own band edges and its own curves, along the line between the two charges' minima. A small v is a vacancy. HSE06's levels passed their lab check, missing 55 measured ones, mostly in Si, Ge and GaN, by 0.13 eV on average (10% of the gap), while HISS's and r²SCAN's failed it. HSE06's differences within a host missed by 0.14 eV, nearly their own mean size, its only three in oxides were about 0.4 eV too shallow, and no gate oxide or silicon nitride was checked."], "members": [{"member": "Li_Zn–v_O", "note": "0 is never the stable charge.", "HSE06": 2.01, "DD-r²SCAN": 2.55, "HISS": 2.68, "r²SCAN": 1.01}, {"member": "N_O–v_O", "note": "0 is never the stable charge.", "HSE06": 1.94, "DD-r²SCAN": 2.49, "HISS": 2.61, "r²SCAN": 0.97}, {"member": "Na_Zn–v_O", "note": "0 is never the stable charge.", "HSE06": 1.99, "DD-r²SCAN": 2.53, "HISS": 2.65, "r²SCAN": 1.0}, {"member": "Cu_Zn–v_O", "note": "0 is never the stable charge. Its own record has further notes.", "HSE06": 1.83, "DD-r²SCAN": 2.44, "HISS": 2.38}, {"member": "Ag_Zn–v_O", "note": "0 is never the stable charge.", "HSE06": 1.63, "DD-r²SCAN": 2.11, "HISS": 2.23, "r²SCAN": 0.75}], "agreement": {"margin": 0.03, "all methods": {"on_each_member's_sign": {"agree": 5, "disagree": 0}, "on_each_pair's_order": {"agree": 8, "disagree": 0, "too_close_to_tell": 2}}, "DD-r²SCAN against HSE06": {"on_each_member's_sign": {"agree": 5, "disagree": 0}, "on_each_pair's_order": {"agree": 9, "disagree": 0, "too_close_to_tell": 1}, "mean_difference": 0.544, "mean_absolute_difference_as_percent_of_the_mean_size": 28.9, "mean_absolute_difference_in_changes_between_members_as_percent_of_their_mean_size": 29.3}, "HISS against HSE06": {"on_each_member's_sign": {"agree": 5, "disagree": 0}, "on_each_pair's_order": {"agree": 9, "disagree": 0, "too_close_to_tell": 1}, "mean_absolute_difference_as_percent_of_the_mean_size": 33.5, "mean_absolute_difference_in_changes_between_members_as_percent_of_their_mean_size": 33.7}, "r²SCAN against HSE06": {"on_each_member's_sign": {"agree": 4, "disagree": 0}, "on_each_pair's_order": {"agree": 4, "disagree": 0, "too_close_to_tell": 2}, "mean_absolute_difference_as_percent_of_the_mean_size": 50.7, "mean_absolute_difference_in_changes_between_members_as_percent_of_their_mean_size": 31.9}}}, {"quantity": "the mean of the two charges' relaxation energies, in eV", "methods_and_checks": ["DFT, in supercells of 120 to 224 sites, with the screened hybrid HSE06, r²SCAN with 1/ε∞ of exact exchange (DD-r²SCAN), the middle-range hybrid HISS and plain r²SCAN. Each has its own band edges and its own curves, along the line between the two charges' minima. A small v is a vacancy. These missed their lab check: 20 in HSE06, mostly in GaN, were too large by 0.17 eV on average (53% of their mean), as an offset and not a factor, though changes within a host were good to 28%."], "members": [{"member": "Li_Zn–v_O", "note": "0 is never the stable charge.", "HSE06": 1.04, "DD-r²SCAN": 1.12, "HISS": 1.22, "r²SCAN": 0.86}, {"member": "N_O–v_O", "note": "0 is never the stable charge.", "HSE06": 0.91, "DD-r²SCAN": 0.99, "HISS": 1.09}, {"member": "Na_Zn–v_O", "note": "0 is never the stable charge.", "HSE06": 1.06, "DD-r²SCAN": 1.14, "HISS": 1.23, "r²SCAN": 0.89}, {"member": "Cu_Zn–v_O", "note": "0 is never the stable charge. Its own record has further notes.", "HSE06": 1.0, "DD-r²SCAN": 1.11, "HISS": 1.13}, {"member": "Ag_Zn–v_O", "note": "0 is never the stable charge.", "HSE06": 0.78, "DD-r²SCAN": 0.85, "HISS": 0.95, "r²SCAN": 0.58}]}, {"quantity": "the classical barrier to capturing an electron, in eV, where the level is in the gap and the curves give one under 2.5", "methods_and_checks": ["DFT, in supercells of 120 to 224 sites, with the screened hybrid HSE06, r²SCAN with 1/ε∞ of exact exchange (DD-r²SCAN), the middle-range hybrid HISS and plain r²SCAN. Each has its own band edges and its own curves, along the line between the two charges' minima. A small v is a vacancy. These missed their lab check: half of 16 in HSE06 were 0.12 to 2.3 eV where the measured activation energy is under 0.09, so a high one doesn't show that the real capture is slow."], "members": [{"member": "Li_Zn–v_O", "note": "0 is never the stable charge.", "HSE06": 0.07, "DD-r²SCAN": 0.02, "HISS": 0.04}, {"member": "N_O–v_O", "note": "0 is never the stable charge.", "HSE06": 0.04, "DD-r²SCAN": 0.01, "HISS": 0.02, "r²SCAN": 0.09}, {"member": "Na_Zn–v_O", "note": "0 is never the stable charge.", "HSE06": 0.07, "DD-r²SCAN": 0.02, "HISS": 0.04}, {"member": "Cu_Zn–v_O", "note": "0 is never the stable charge. Its own record has further notes.", "HSE06": 0.03, "DD-r²SCAN": 0.01, "HISS": 0.0}, {"member": "Ag_Zn–v_O", "note": "0 is never the stable charge.", "HSE06": 0.0, "DD-r²SCAN": 0.04, "HISS": 0.02, "r²SCAN": 0.0}]}, {"quantity": "the classical barrier to capturing a hole, in eV, where the level is in the gap and the curves give one under 2.5", "methods_and_checks": ["DFT, in supercells of 120 to 224 sites, with the screened hybrid HSE06, r²SCAN with 1/ε∞ of exact exchange (DD-r²SCAN), the middle-range hybrid HISS and plain r²SCAN. Each has its own band edges and its own curves, along the line between the two charges' minima. A small v is a vacancy. These missed their lab check: half of 16 in HSE06 were 0.12 to 2.3 eV where the measured activation energy is under 0.09, so a high one doesn't show that the real capture is slow."], "members": [{"member": "Li_Zn–v_O", "note": "0 is never the stable charge. DD-r²SCAN's and r²SCAN's rest on an extended curve.", "r²SCAN": 0.02}, {"member": "N_O–v_O", "note": "0 is never the stable charge. HSE06's, DD-r²SCAN's, HISS's and r²SCAN's rest on an extended curve.", "r²SCAN": 0.08}, {"member": "Na_Zn–v_O", "note": "0 is never the stable charge. DD-r²SCAN's and r²SCAN's rest on an extended curve.", "r²SCAN": 0.01}, {"member": "Cu_Zn–v_O", "note": "0 is never the stable charge. Its own record has further notes. HSE06's, DD-r²SCAN's and HISS's rest on an extended curve."}, {"member": "Ag_Zn–v_O", "note": "0 is never the stable charge. HSE06's and r²SCAN's rest on an extended curve.", "r²SCAN": 0.02}]}]}